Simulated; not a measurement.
{"formula": "LaAl2", "space_group": "Fd-3m", "property": "surface energy and work function", "of": {"face": "(1 0 0)", "termination": "half a plane of La, with 2 Al at 1.02 Å beneath it as cut"}, "method": {"name": "r²SCAN on a slab", "program": "our DFT code", "known_error": "In our r²SCAN tests, work functions were 0.2 eV too low on average and up to 0.7 (37 faces of 16 crystals), and five elements' mean surface energies within 21% of measurement; compounds' are untested."}, "notes": ["The surface stress is rough: in our test on one face of a metal, it went from 0.8 to 1.9 N/m with the mesh and the thickness.", "The cut leaves half of one plane on each side, and a face that ends in a whole plane can have very different values.", "The cut breaks 30.2 La–Al (3.37 Å), 12.1 Al–Al (2.88 Å) and 6.0 La–La (3.52 Å) bonds per nm², for the two new faces together.", "The slab is bare and stoichiometric. A learned potential (PET-OMat) chose its cut and starting positions, from which r²SCAN relaxed it. A reconstruction may have been missed, and no other thickness was tried."], "caution": "The crystal's structure or ground state is in some doubt; see the notes after the results.", "structure": {"origin_choice": 2, "cell": {"a": 8.134}, "sites": [["La", "8a", 0.125, 0.125, 0.125], ["Al", "16d", 0.5, 0.5, 0.5]], "relaxed_in": "r²SCAN", "starting_structure": "a calculated one from the Materials Project", "slab": {"atoms": 48, "thickness_A": 16.3, "surface_cell": {"a": 8.13, "b": 8.13, "gamma": 90.0}}}, "values": {"surface_energy_J_per_m2": 1.29, "work_function_eV": 2.85, "tensile_surface_stress_averaged_over_directions_N_per_m": 0.8, "outer_atoms_move_out_from_slab_middle_A": {"La": -0.04}}, "ground_state": {"method": "r²SCAN", "program": "our DFT code", "energy_above_hull_meV_per_atom": 0, "magnetic_order": "none"}, "notes_on_the_results": {"notes": ["Another cut of this face gives 1.32 J/m², as the mean of its two sides.", "Another cut of this face gives 1.24 J/m².", "The remaining notes are on the crystal's structure and ground state.", "Only estimates put some other structures of this formula higher, so one may still be lower. They rest partly on a stored DFT result in VASP's r²SCAN, shifted by a fit to the scale of our DFT code's r²SCAN, and partly on a structure that a learned potential relaxed, and DFT didn't."]}, "run_times": {"this_property": ["The learned potential PET-OMat, first guess at the structure, which DFT may not use (6 atoms): 8 s on 4 vCPUs (AMD EPYC).", "The learned potential PET-OMat, screening and relaxations of candidate slabs, 4 runs (at most 112 atoms): from 33 s (1 face) to 1.9 min (7 faces) on 16 vCPUs (AMD EPYC), summing to 3.8 min.", "Our DFT code, r²SCAN relaxation in a fixed cell, 7 runs (cell with vacuum): from 17 s (18 atoms, 49 k-points, 4 steps) to 65 s (30 atoms, 35 k-points, 5 steps) on 16 vCPUs, summing to 5.2 min.", "Our DFT code, r²SCAN single point, 10 runs: from 14 s (18 atoms, 100 k-points, cell with vacuum) to 53 s (30 atoms, 70 k-points, cell with vacuum) on 16 vCPUs (AMD EPYC), summing to 5.3 min.", "Our DFT code, r²SCAN single point, 3 runs (6 atoms): from 35 s (1,400 k-points) to 78 s (1,610 k-points) on 4 vCPUs (AMD EPYC), summing to 2.6 min.", "Together these used 4.0 vCPU-hours.", "These runs were for 7 cuts of its faces together."]}}